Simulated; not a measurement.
{"formula": "Nb4AuC3", "space_group": "P6_3/mmc", "property": "optical response and colour of a metal", "method": {"name": "r²SCAN", "program": "dft", "known_error": "In our tests on 21 metals, its reflectance near 633 nm missed the measured one by 4 percentage points in the median, but by 19 to 28 in copper, TiN and AuAl₂, and in an earlier test by 38 in VN."}, "notes": ["The spectrum is that of independent particles, without local fields or spin–orbit coupling. The free electrons' damping isn't calculated, but taken as 0.1 eV. The transitions between bands are smeared by 0.1 eV, and their lifetimes, which would smooth peaks and dips, are left out.", "A reflectance is a flat surface's at normal incidence, and the colour is that of its mirror reflection in daylight. They and ε are means over polarisations. The film is free-standing and has that mean ε, and the sunlight is AM1.5G. The sphere is far smaller than the wavelength, and a value for a range is a mean over photon energy.", "The lowest plasmon is taken as the first energy at which ε₁ rises through zero with an ε₂ under 2, or under 5 if that zero is sharp. The strongest peak of energy loss can lie far higher. Over 8 eV ε₁ often grazes zero, so the plasmon can be many eV wide, and another zero could have counted. Its energy hasn't been tested against measurement."], "values": {"unscreened_plasma_energy_of_free_electrons_eV": 3.81, "least_unscreened_plasma_energy_over_polarisations_eV": 2.59, "polarisation_of_plasmon_and_onset": "across c", "lowest_plasmon_eV": 17.18, "interband_onset_eV": null, "reflectance_percent": {"450 nm": 53, "550 nm": 57, "633 nm": 61, "650 nm": 62}, "permittivity_at_633_nm": {"ε1": -3.3, "ε2": 26}, "interband_ε2": {"0.5 eV": 55, "0.75 eV": 42, "1 eV": 37, "1.25 eV": 45, "1.5 eV": 35, "2 eV": 25, "3 eV": 14, "5 eV": 9.3}, "plasmonic_quality_−ε1/ε2_at_633_nm": 0.12, "colour_CIELAB": {"L*": 80, "a*": 1, "b*": 5, "C*": 5}, "sunlight_absorbed_by_an_opaque_piece_percent": 40, "daylight_through_a_10_nm_film_percent": 20, "width_of_hyperbolic_range_eV": 0.0, "absorption_of_a_small_sphere_in_water_um2_per_um3": {"400 to 700 nm": 14, "700 to 1350 nm": 3.6}, "mean_interband_ε2_from_800_to_2500_nm": 42}, "structure": {"cell": {"a": 3.153, "c": 24.393}, "sites": [["Nb", "4e", 0, 0, 0.1557], ["Nb", "4f", "1/3", "2/3", 0.0546], ["Au", "2c", "1/3", "2/3", 0.25], ["C", "2a", 0, 0, 0], ["C", "4f", "1/3", "2/3", 0.6081]], "relaxed_in": "r²SCAN", "starting_structure": "a calculated one from the Open Quantum Materials Database"}, "ground_state": {"method": "r²SCAN", "program": "dft", "energy_above_hull_meV_per_atom": 35, "magnetic_order": "none"}, "notes_on_the_results": {"notes": ["The free electrons' plasma energy is 3.81 eV (4.3 across c and 2.6 along c). The plasmon is given for light polarised across c, where the crystal conducts best. That polarisation's ε₁ first rises through zero at 0.79 eV, but with an ε₂ of 46 that is too damped to count as a plasmon. The lowest zero that is sharp, or has little loss, is the plasmon at 17.18 eV.", "For light polarised across c, the ε₂ of the transitions between bands is already over 1 at 0.3 eV, the lowest energy that is looked at, so no onset is given. A clear window, in which it stays under 1 just above the plasmon, is looked for only where the plasmon lies under 5 eV.", "At 633 nm, by axis, ε is −6.7 + 23i across c and 3.6 + 33i along c. Depending on the polarisation, it reflects 62% across c and 60% along c, a contrast of 2 points.", "The absorption of a small sphere of it in water has no strong, clear peak between 0.5 and 5 eV, but rises to 49 μm² per μm³ by 5 eV. The sphere's plasmon needs ε₁ near −3.5 and a small ε₂.", "From 5.75 eV to 6.75 eV, ε₁ is negative for one polarisation and positive for another, and that is the widest of several such stretches. But to count as hyperbolic it has to be larger in size than ε₂ in both, and no such range is 0.05 eV wide. Within that stretch it comes nearest at 6.32 eV, where ε is −1.8 + 9.2i across c and 3.0 + 11i along c."]}, "run_times": {"this_property": ["r²SCAN single point with independent-particle optics (16 atoms, 392 k-points, 192 bands, k·p interpolation between the k-points): 3.6 min on 4 vCPUs (Intel Xeon)."]}}